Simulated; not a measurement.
{"reaction": "[Fe(H₂O)₆]³⁺ + C₂H₆O₇P₂²⁻ ⇌ [Fe(C₂H₆O₇P₂)(H₂O)₅]⁺ + H₂O", "what": "Binding of C₂H₆O₇P₂²⁻, to give Fe(III) with 1 × 1-hydroxyethane-1,1-diphosphonate, at a net charge of +1", "ligand": {"name": "1-hydroxyethane-1,1-diphosphonate", "as_a_neutral_molecule": "C₂H₈O₇P₂", "SMILES_without_its_movable_protons,_and_with_its_donors_numbered": "[O-:1]P([O-:2])(=[O:3])C(C)([O-:7])P([O-:4])([O-:5])=[O:6]"}, "about": "An equilibrium in water at 25 °C and infinite dilution, of the sort that decides what wet etches, cleans and polishes dissolve and keep in solution. A complex here has one central atom, and is given in its lowest form found, with whatever number of bound waters that has. Ions and ligands are crossed to fill series, so many of these species would really precipitate, polymerise or react further, or form too slowly to be seen, and none of that is considered.", "series": ["Binding of C₂H₆O₇P₂²⁻, to give M(III) with 1 × 1-hydroxyethane-1,1-diphosphonate, at a net charge of +1", "Binding of L, with a charge of −2, to give Fe(III) with 1 × L, at a net charge of +1", "Binding of C₂H₆O₇P₂²⁻, to give Fe(III) with n × 1-hydroxyethane-1,1-diphosphonate, at a net charge of +3 − 2n"], "method": {"solvent": "There are two models of the water, both inside a continuum. The fuller one gives each solute 12 explicit outer waters, beyond any that are bound to its centre. The other has no outer waters. The continuum has no hydrogen bonds, and hydrates small or highly charged ions too weakly, so without outer waters a reaction that neutralises charge is often too favourable by many powers of ten.", "structures": "The learned potential OrbMol-v2, with a cheap continuum and corrections from DFT, searched the number of bound waters, the donors, the protons' places, the shape and the conformation. The lowest forms were then relaxed in B3LYP-D4 by PySCF, in C-PCM water with SMD's radii, with def2-SVP on H to F, def2-TZVP on heavier atoms (less the main groups' f functions), and diffuse functions on N, chalcogens and halogens. They were ranked by their free energy in ωB97M-V, the main method, less 8 kJ/mol for each bound water, which is our estimate of its gain from outer waters. The lowest was given outer waters, as were any close second and any likely form with one or two more bound waters, which may last only among outer ones. The lowest of those was then taken, by that method and the potential's vibrations, or by DFT's own where those were in doubt. It's used in every method. The model with no outer waters uses the form from which that cluster was begun, which needn't be its own lowest. Except under its clusters, a species is described below as it is with no outer waters.", "outer_waters": "The learned potential searched about 250 arrangements of the outer waters on that form, and B3LYP-D4 relaxed the whole of the likeliest cluster in which the solute keeps its protons and ligands. Its vibrations are from one-sided differences of DFT's forces, less the potential's estimate of their anharmonic error. A solute X has the chemical potential of X(H₂O)₁₂, less that of (H₂O)₁₂ at a twelfth of the liquid's concentration. One minimum so stands for the liquid's many arrangements. Bound waters may come off as it relaxes, which leaves more than 12 outer ones, and those further ones are subtracted at water's own chemical potential. The solute's conformation isn't searched again among the waters, so it may keep an inner hydrogen bond that they would really open. A free ligand, or an ion with only water's ligands, usually has the mean of two or three independent searches. Any CCSD(T) value with outer waters is ωB97M-V's, plus what CCSD(T) changes in the reaction without them, in which each proton is for this counted as H₃O⁺ less H₂O. There is none if a species has another form among the waters.", "free_energies": "All methods share the terms for nuclear motion: a rigid rotor with B3LYP-D4's unscaled harmonic vibrations, from differences of its forces, with Grimme's free-rotor entropy for modes under about 100 cm⁻¹. Small imaginary wavenumbers, which waters' nearly free turns often give, count as real. The terms include the spin's multiplicity and the symmetry number, which for a complex and its clusters is that of its donors on the nearest ideal polyhedron, halved if it's chiral and its ligand isn't. A linear complex has the whole molecule's, if that is larger. Other forms, conformers and orbital degeneracy aren't counted. Solutes are at 1 mol/L, and water is the pure liquid.", "stand_ins": "So it searched again, with a closed-shell element standing in for the centre, for the forms of [Fe(C₂H₇O₇P₂)(OH)(H₂O)₄]⁺. DFT relaxed both results with the real element, and the second was taken if it was clearly lower or a new form.", "open_forms": "Where one of the free ligand's lowest forms was closed by a hydrogen bond from an acidic OH, its open conformers were searched too, and the lowest was also given outer waters, unless it lay far higher.", "energies": "Final energies are single points by PySCF, in the def2-TZVPD basis with density fitting, in SMD's continuum of water at 25 °C, with SMD18's radii for Br and I and at least 2 Å for each metal. Elements past Kr have def2's scalar-relativistic core potentials, and there is no other relativity, no spin–orbit coupling and no counterpoise correction. The second continuum is C-PCM, with 1.2 times the van der Waals radii (1.32 Å for H, and at least 2.4 Å for metals) and no surface tensions. The values in a vacuum are on the same structures. There most ions with two or more negative charges don't bind their last electrons, which only the basis holds in. Open shells are unrestricted. Several fillings of the centre's open shell were tried where its levels lie close.", "water": "With outer waters, a water molecule's chemical potential is the step from (H₂O)₁₂ to (H₂O)₁₃, by the means of about 16 searches of each. Without them, it's that of one molecule in the continuum, at 55.34 mol/L.", "properties": "Charges, spins and Wiberg's bond orders are of ωB97M-V's orbitals in SMD, in intrinsic atomic orbitals that are built on the free atoms' Hartree–Fock orbitals. The frontier levels are that calculation's too, where the lowest empty one is often a diffuse state, and the dipole is about the centre of mass.", "tests": "Of 464 species that were searched again with twice the starts, 13 came out over 14 kJ/mol lower with outer waters, which is 2.5 powers of ten in a constant, and 13 as much higher. The largest fall was 25 kJ/mol. Of 925 searches of outer waters on ions that had several, 1 ended over 25 kJ/mol above their middle one, or the lower of two. Such a stray is left out, but wouldn't be noticed in a complex with a ligand, which nearly always has only one. In 189 reactions with no outer waters, ωB97M-V/def2-QZVPPD was 2.9 kJ/mol from the main method on average (4.2% of their free energies' mean size). In 189 reactions with no outer waters, ωB97M-V by Psi4 was 0.9 kJ/mol from the main method on average (1.3% of their free energies' mean size).", "runs": "The runs below include those on rival forms, whose warnings needn't apply to the forms that are used."}, "results": [{"model": "with 12 outer waters", "equation": "[Fe(H₂O)₆]³⁺ + C₂H₆O₇P₂²⁻ ⇌ [Fe(C₂H₆O₇P₂)(H₂O)₅]⁺ + H₂O", "known_error": "Against 553 binding constants that were measured, or follow from measured constants, ωB97M-V's values with 12 outer waters were 2.5 powers of ten off on average (50% of their mean size), with a mean error of +1.8. The other methods' average misses were: PBE0-D3(BJ) 3.3, r²SCAN-D4 2.9, CCSD(T) 2.5 (on 131). Between like-charged cases that differ only in the ion or the ligand, the 2741 changes were off by 67% of their measured mean size, and 92% of the 1754 of a power of ten or more had the right sign. Within one oxidation state, the 2708 changes were off by 67% of their measured mean size, and 92% of the 1736 of a power of ten or more had the right sign. The check of ωB97M-V, whose marks were 2 powers of ten, 50% and 85%, was missed. For the 172 with a ligand that we class, like this one, as binding by two donors, the mean error was +2.3, with a standard deviation of 1.8. For the 22 with this case's charges, the mean error was +1.6, with a standard deviation of 1.7. For the 19 with this ion, the mean error was +2.4, with a standard deviation of 4.2. For the 5 with this ligand, the mean error was +2.5, with a standard deviation of 1.8.", "scatter": "Independent searches of one solute's outer waters scatter by about 6 kJ/mol, which here is a standard deviation of about 1.3 in the value.", "log₁₀ K of binding": {"ωB97M-V": 7.2, "PBE0-D3(BJ)": 9.5, "r²SCAN-D4": 8.3}, "agreement": "The 3 methods agree in sign, and span 2.3, or 32% of ωB97M-V's value. They share the structures and the model of the water, whose errors aren't in that spread."}, {"model": "with no outer waters", "equation": "[Fe(H₂O)₆]³⁺ + C₂H₆O₇P₂²⁻ ⇌ [Fe(C₂H₇O₇P₂)(OH)(H₂O)₄]⁺ + H₂O", "known_error": "Against 553 binding constants that were measured, or follow from measured constants, ωB97M-V's values with no outer waters were 9.3 powers of ten off on average (185% of their mean size), with a mean error of +9.3. The other methods' average misses were: PBE0-D3(BJ) 10.0, r²SCAN-D4 10.1, LC-ωPBE-D3(BJ) 10.4, CCSD(T) 9.1 (on 188). Between like-charged cases that differ only in the ion or the ligand, the 2741 changes were off by 121% of their measured mean size, and 93% of the 1754 of a power of ten or more had the right sign. Within one oxidation state, the 2708 changes were off by 120% of their measured mean size, and 93% of the 1736 of a power of ten or more had the right sign. The check of ωB97M-V, whose marks were 2 powers of ten, 50% and 85%, was missed. For the 172 with a ligand that we class, like this one, as binding by two donors, the mean error was +9.8, with a standard deviation of 4.6. For the 22 with this case's charges, the mean error was +14.4, with a standard deviation of 6.3. For the 19 with this ion, the mean error was +18.2, with a standard deviation of 9.7. For the 5 with this ligand, the mean error was +17.5, with a standard deviation of 4.3.", "log₁₀ K of binding": {"ωB97M-V": 23.1, "PBE0-D3(BJ)": 25.8, "r²SCAN-D4": 26.3, "LC-ωPBE-D3(BJ)": 24.7}, "agreement": "The 4 methods agree in sign, and span 3.2, or 14% of ωB97M-V's value. They share the structures and the model of the water, whose errors aren't in that spread.", "in_another_continuum": {"ωB97M-V in C-PCM": 37.2}}], "free_energy's_parts_kJ_per_mol": {"ωB97M-V energy in a vacuum": -2481.5, "ωB97M-V SMD solvation": 2327.5, "B3LYP-D4 nuclear motion, with spin and symmetry": 21.8, "total with no outer waters": -132.1, "ωB97M-V change to the model with outer waters": 91.2, "total with 12 outer waters": -40.9}, "species": [{"species": "[Fe(H₂O)₆]³⁺", "spin": "sextet", "spins_tried": ["sextet"], "ωB97M-V_⟨S²⟩": 8.754, "coordination_number": 6, "shape": "octahedral", "bonds_to_the_centre": [{"donor": "H₂O", "B3LYP-D4_lengths_Å": [2.031, 2.032, 2.033, 2.034, 2.035, 2.036], "ωB97M-V_bond_orders": [0.27, 0.26, 0.27, 0.27, 0.27, 0.27]}], "ωB97M-V_charges_e": {"Fe": 2.03, "H₂O, on average": 0.16}, "ωB97M-V_spin_on_the_centre": 4.42, "most_positive_proton": {"on": "O", "ωB97M-V_charge_e": 0.46, "B3LYP-D4_bond_length_Å": 0.974}, "ωB97M-V_levels_eV": {"highest filled": -12.939, "lowest empty": -2.692}, "ωB97M-V_dipole_D": 3.85, "ωB97M-V_SMD_solvation_energy_kJ_per_mol": -1959.8, "B3LYP-D4_zero_point_energy_kJ_per_mol": 389.2, "symmetry_number": 24, "searched": {"relaxations by the learned potential": 264, "constitutions ranked by DFT": 7, "forms that DFT began to relax": 4}, "its_clusters_with_outer_waters": [{"hydrogen_bonds_given_to_the_outer_waters": 12, "hydrogen_bonds_taken_from_them": 2, "ωB97M-V_charge_on_them_e": 1.03, "B3LYP-D4_bonds_to_the_centre_Å": {"H₂O": [2.023, 2.024, 2.038, 2.044, 2.055, 2.057]}, "ωB97M-V_chemical_potential_less_that_with_no_outer_waters_kJ_per_mol": -102.1}, {"hydrogen_bonds_given_to_the_outer_waters": 12, "hydrogen_bonds_taken_from_them": 1, "ωB97M-V_charge_on_them_e": 1.04, "B3LYP-D4_bonds_to_the_centre_Å": {"H₂O": [2.01, 2.022, 2.025, 2.03, 2.066, 2.083]}, "ωB97M-V_chemical_potential_less_that_with_no_outer_waters_kJ_per_mol": -101.3}, {"hydrogen_bonds_given_to_the_outer_waters": 12, "hydrogen_bonds_taken_from_them": 1, "ωB97M-V_charge_on_them_e": 1.06, "B3LYP-D4_bonds_to_the_centre_Å": {"H₂O": [2.021, 2.022, 2.025, 2.046, 2.066, 2.074]}, "ωB97M-V_chemical_potential_less_that_with_no_outer_waters_kJ_per_mol": -102.6}]}, {"species": "C₂H₆O₇P₂²⁻", "spin": "singlet", "the_ligands'_movable_protons_are_on": {"phosphoryl O": 2, "alcohol O": 1}, "most_positive_proton": {"on": "O", "ωB97M-V_charge_e": 0.421, "B3LYP-D4_bond_length_Å": 0.972}, "ωB97M-V_most_negative_donor's_charge_e": -1.14, "ωB97M-V_levels_eV": {"highest filled": -9.209, "lowest empty": 0.97}, "ωB97M-V_dipole_D": 12.96, "ωB97M-V_SMD_solvation_energy_kJ_per_mol": -886.7, "B3LYP-D4_zero_point_energy_kJ_per_mol": 276.3, "symmetry_number": 1, "searched": {"relaxations by the learned potential": 528, "constitutions ranked by DFT": 3, "forms that DFT began to relax": 5}, "other_forms": [{"form": "C₂H₆O₇P₂²⁻", "spin": "singlet", "the_ligands'_movable_protons_are_on": {"phosphoryl O": 2, "alcohol O": 1}, "conformation": "closed by a hydrogen bond from an acidic OH to another of its oxygens", "free_energy_above_it_with_no_outer_waters_kJ_per_mol": {"ωB97M-V": -16.5, "PBE0-D3(BJ)": -21.4, "r²SCAN-D4": -20.1, "LC-ωPBE-D3(BJ)": -18.7}}], "forms_compared_with_outer_waters": {"about": "Each is from its own search, and as DFT left it. Their free energies are by ωB97M-V and the learned potential's vibrations, and are unsure by about 10 kJ/mol. ", "forms": [{"form": "C₂H₆O₇P₂²⁻", "spin": "singlet", "the_ligands'_movable_protons_are_on": {"phosphoryl O": 2, "alcohol O": 1}, "free_energy_kJ_per_mol": 0}, {"form": "C₂H₆O₇P₂²⁻", "spin": "singlet", "the_ligands'_movable_protons_are_on": {"phosphoryl O": 2, "alcohol O": 1}, "conformation": "closed by a hydrogen bond from an acidic OH to another of its oxygens", "free_energy_kJ_per_mol": 5}]}, "its_clusters_with_outer_waters": [{"hydrogen_bonds_given_to_the_outer_waters": 3, "hydrogen_bonds_taken_from_them": 12, "ωB97M-V_charge_on_them_e": -0.51, "ωB97M-V_chemical_potential_less_that_with_no_outer_waters_kJ_per_mol": -48.8}, {"hydrogen_bonds_given_to_the_outer_waters": 3, "hydrogen_bonds_taken_from_them": 10, "ωB97M-V_charge_on_them_e": -0.44, "ωB97M-V_chemical_potential_less_that_with_no_outer_waters_kJ_per_mol": -50.6}, {"hydrogen_bonds_given_to_the_outer_waters": 2, "hydrogen_bonds_taken_from_them": 11, "ωB97M-V_charge_on_them_e": -0.51, "ωB97M-V_chemical_potential_less_that_with_no_outer_waters_kJ_per_mol": -40.6}]}, {"species": "[Fe(C₂H₇O₇P₂)(OH)(H₂O)₄]⁺", "spin": "sextet", "spins_tried": ["sextet"], "ωB97M-V_⟨S²⟩": 8.756, "coordination_number": 6, "shape": "octahedral", "opposite_each_other": ["H₂O and H₂O", "H₂O and OH", "H₂O and phosphoryl O of C₂H₇O₇P₂"], "bonds_to_the_centre": [{"donor": "phosphoryl O of C₂H₇O₇P₂", "B3LYP-D4_lengths_Å": [1.91], "ωB97M-V_bond_orders": [0.4]}, {"donor": "OH", "B3LYP-D4_lengths_Å": [1.899], "ωB97M-V_bond_orders": [0.5]}, {"donor": "H₂O", "B3LYP-D4_lengths_Å": [2.086, 2.106, 2.137, 2.139], "ωB97M-V_bond_orders": [0.24, 0.21, 0.19, 0.18]}], "ωB97M-V_charges_e": {"Fe": 1.94, "C₂H₇O₇P₂": -0.84, "H₂O, on average": 0.1, "OH": -0.5}, "ωB97M-V_spin_on_the_centre": 4.34, "the_ligands'_movable_protons_are_on": {"phosphoryl O": 3, "alcohol O": 1}, "most_positive_proton": {"on": "O", "ωB97M-V_charge_e": 0.446, "B3LYP-D4_bond_length_Å": 0.972}, "ωB97M-V_levels_eV": {"highest filled": -10.079, "lowest empty": -1.464}, "ωB97M-V_dipole_D": 27.21, "ωB97M-V_SMD_solvation_energy_kJ_per_mol": -488.2, "B3LYP-D4_zero_point_energy_kJ_per_mol": 604.5, "symmetry_number": 1, "searched": {"relaxations by the learned potential": 1232, "constitutions ranked by DFT": 118, "forms that DFT began to relax": 18}, "other_forms": [{"form": "[Fe(C₂H₆O₇P₂)(H₂O)₄]⁺", "spin": "sextet", "shape": "octahedral", "donors": {"phosphoryl O of C₂H₆O₇P₂": 2, "H₂O": 4}, "the_ligands'_movable_protons_are_on": {"phosphoryl O": 2, "alcohol O": 1}, "free_energy_above_it_with_no_outer_waters_kJ_per_mol": {"ωB97M-V": -19.5, "PBE0-D3(BJ)": -15.0, "r²SCAN-D4": -12.0, "LC-ωPBE-D3(BJ)": -18.3}}], "B3LYP-D4_harmonic_wavenumbers_cm⁻¹": "50 54 77 88 111 118 124 126 136 146 148 157 168 168 176 177 185 199 204 216 223 244 249 266 272 286 291 297 305 334 341 345 357 371 381 402 408 413 430 434 436 464 490 510 518 531 566 618 620 630 633 699 727 798 857 864 932 939 990 996 1015 1049 1067 1093 1119 1145 1158 1220 1327 1347 1386 1433 1448 1570 1571 1577 1616 1876 3053 3143 3157 3162 3565 3721 3731 3734 3736 3753 3778 3785 3810 3812 3815", "B3LYP-D4_atoms_Å": "Fe 0.000 0.000 0.000; O -1.347 1.066 0.835; P -2.535 1.173 1.809; O -3.733 1.861 1.271; O -2.939 -0.293 2.299; C -1.855 2.030 3.315; C -2.917 2.050 4.417; O -1.556 3.383 2.982; P -0.326 1.154 3.869; O -0.498 -0.329 3.728; O -0.152 1.643 5.365; O 0.888 1.750 3.107; H -2.561 2.656 5.260; H -3.137 1.036 4.776; H -3.843 2.495 4.027; O 0.037 -1.525 1.422; O 0.059 1.186 -1.739; O 1.272 -1.329 -1.088; O -1.546 -1.077 -1.013; O 1.434 0.915 0.844; H -2.377 -1.163 -0.516; H 2.323 0.531 0.771; H 1.843 -1.896 -0.542; H -0.102 -1.147 2.337; H -1.328 -1.967 -1.337; H 0.927 1.548 -1.984; H 0.718 1.472 5.769; H -0.645 -2.207 1.299; H -2.230 -0.710 2.835; H -0.826 3.422 2.342; H -0.315 0.797 -2.548; H 1.141 1.376 2.137; H 1.854 -0.911 -1.745", "forms_compared_with_outer_waters": {"about": "Each is from its own search, and as DFT left it. Their free energies are by ωB97M-V and the learned potential's vibrations, and are unsure by about 10 kJ/mol. ", "forms": [{"form": "[Fe(C₂H₆O₇P₂)(H₂O)₅]⁺", "spin": "sextet", "shape": "octahedral", "donors": {"phosphoryl O of C₂H₆O₇P₂": 1, "H₂O": 5}, "the_ligands'_movable_protons_are_on": {"phosphoryl O": 2, "alcohol O": 1}, "free_energy_kJ_per_mol": 0}, {"form": "[Fe(C₂H₆O₇P₂)(H₂O)₄]⁺", "spin": "sextet", "shape": "octahedral", "donors": {"phosphoryl O of C₂H₆O₇P₂": 2, "H₂O": 4}, "the_ligands'_movable_protons_are_on": {"phosphoryl O": 2, "alcohol O": 1}, "free_energy_kJ_per_mol": 16}]}, "its_clusters_with_outer_waters": [{"its_form_in_this_cluster": {"form": "[Fe(C₂H₆O₇P₂)(H₂O)₅]⁺", "spin": "sextet", "shape": "octahedral", "donors": {"phosphoryl O of C₂H₆O₇P₂": 1, "H₂O": 5}, "the_ligands'_movable_protons_are_on": {"phosphoryl O": 2, "alcohol O": 1}}, "hydrogen_bonds_given_to_the_outer_waters": 9, "hydrogen_bonds_taken_from_them": 6, "ωB97M-V_charge_on_them_e": 0.46, "B3LYP-D4_bonds_to_the_centre_Å": {"phosphoryl O of C₂H₆O₇P₂": [1.887], "H₂O": [2.017, 2.07, 2.078, 2.09, 2.097]}, "ωB97M-V_chemical_potential_less_that_with_no_outer_waters_kJ_per_mol": -66.5}], "the_first_cluster's_B3LYP-D4_atoms_Å": "Fe 0.000 0.000 0.000; O -1.045 1.206 1.006; P -2.145 1.607 1.998; O -3.149 2.547 1.408; O -2.894 0.303 2.518; C -1.239 2.281 3.457; C -2.232 2.622 4.570; O -0.570 3.482 3.093; P -0.007 0.986 4.017; O -0.626 -0.380 3.798; O 0.180 1.194 5.578; O 1.306 1.243 3.307; H -1.698 3.118 5.393; H -2.720 1.720 4.963; H -3.005 3.306 4.190; O -0.265 -1.528 1.384; O 0.439 1.547 -1.303; O 0.999 -1.280 -1.317; O -1.717 -0.568 -1.063; O 1.748 0.323 0.953; H -2.452 0.113 -1.071; H 2.519 0.795 0.533; H 1.355 -2.082 -0.855; H -0.353 -1.163 2.310; H -1.560 -0.831 -1.985; H 1.203 1.370 -1.907; H 0.715 2.014 5.839; H -1.088 -2.077 1.189; H -2.261 -0.241 3.057; H -0.036 3.376 2.271; H -0.317 1.964 -1.812; H 1.612 0.701 1.882; H 1.750 -0.816 -1.760; O 1.480 -3.380 0.287; H 2.332 -3.656 0.657; H 1.042 -2.831 0.972; O 3.342 3.948 1.198; H 2.389 4.041 0.970; H 3.333 3.712 2.153; O -1.644 2.753 -2.388; H -2.439 2.244 -2.098; H -1.739 2.896 -3.342; O 0.660 3.744 0.613; H -0.182 4.177 0.328; H 0.707 2.952 0.043; O 3.837 1.626 -0.077; H 3.725 2.516 0.364; H 4.682 1.274 0.244; O -0.731 -4.935 -0.397; H 0.128 -4.492 -0.215; H -0.755 -5.056 -1.358; O -1.858 4.538 -0.186; H -2.355 3.920 0.394; H -1.814 4.066 -1.043; O -2.333 -2.915 0.565; H -2.448 -2.274 -0.161; H -1.847 -3.675 0.160; O -3.571 1.346 -1.076; H -3.589 1.818 -0.209; H -4.491 1.143 -1.304; O 1.562 3.346 6.169; H 2.214 3.383 5.427; H 2.093 3.262 6.976; O 2.709 0.592 -2.351; H 3.169 0.712 -3.195; H 3.274 1.002 -1.654; O 3.115 3.113 3.881; H 2.476 2.381 3.663; H 3.941 2.665 4.123"}], "run_times": ["a search by a learned potential (OrbMol-v2, with a cheap continuum), with single points by B3LYP-D4 in C-PCM water in PySCF, 2 runs (3 to 22 atoms): 18 to 140 s each on 8 vCPUs (AMD EPYC, Intel Xeon).", "relaxation of the likeliest forms by B3LYP-D4 in C-PCM water, in PySCF, 3 runs (17 to 22 atoms): 205 to 554 s each on 8 vCPUs (AMD EPYC).", "a search by a learned potential (OrbMol-v2, with a cheap continuum), with single points and forces by B3LYP-D4 in C-PCM water in PySCF (22 atoms): 166 s on 8 vCPUs (AMD EPYC).", "relaxation of the likeliest forms by B3LYP-D4 in C-PCM water, in PySCF (3 atoms): 17 s on 4 vCPUs (AMD EPYC).", "vibrations by B3LYP-D4 in C-PCM water, in PySCF (3 atoms): 5 s on 4 vCPUs (AMD EPYC).", "def2-TZVPD single points in PySCF, in four functionals in SMD water, and in ωB97M-V also in C-PCM and a vacuum, 9 runs (3 to 22 atoms): 11 to 854 s each on 4 vCPUs (AMD EPYC).", "vibrations by B3LYP-D4 in C-PCM water, in PySCF, 3 runs (17 to 19 atoms): 278 to 328 s each on 16 vCPUs (AMD EPYC).", "a search of outer waters by a learned potential (OrbMol-v2, with a cheap continuum), 11 runs (53 to 69 atoms): 618 to 1,952 s each on 32 vCPUs (AMD EPYC, Intel Xeon).", "relaxation with outer waters by B3LYP-D4 in C-PCM water, in PySCF, 9 runs (53 to 55 atoms): 677 to 1,444 s each on 16 vCPUs (AMD EPYC, Intel Xeon).", "vibrations with outer waters by B3LYP-D4 in C-PCM water, in PySCF, 23 runs (53 to 69 atoms): 1,480 to 4,121 s each on 32 vCPUs (AMD EPYC, Intel Xeon).", "def2-TZVPD single points in PySCF, in three functionals in SMD water, 3 runs (55 atoms): 1,292 to 1,897 s each on 16 vCPUs (AMD EPYC).", "a search by a learned potential (OrbMol-v2, with a cheap continuum), with single points by B3LYP-D4 in C-PCM water in PySCF, 2 runs (17 to 33 atoms): 123 to 3,000 s each on 16 vCPUs (AMD EPYC).", "a search by a learned potential (OrbMol-v2, with a cheap continuum), with single points and forces by B3LYP-D4 in C-PCM water in PySCF, 3 runs (17 to 36 atoms): 117 to 2,135 s each on 16 vCPUs (AMD EPYC, Intel Xeon).", "def2-TZVPD single points in PySCF, in three functionals in SMD water, 6 runs (53 atoms): 619 to 843 s each on 32 vCPUs (AMD EPYC, Intel Xeon).", "relaxation of the likeliest forms by B3LYP-D4 in C-PCM water, in PySCF, 3 runs (30 to 33 atoms): 1,318 to 1,857 s each on 16 vCPUs (AMD EPYC, Intel Xeon).", "a search by a learned potential (OrbMol-v2, with a cheap continuum and a closed-shell stand-in for the centre), with single points and forces by B3LYP-D4 in C-PCM water in PySCF (33 atoms): 2,370 s on 16 vCPUs (AMD EPYC).", "def2-TZVPD single points in PySCF, in four functionals in SMD water, and in ωB97M-V also in C-PCM and a vacuum, 7 runs (30 to 33 atoms): 1,497 to 3,066 s each on 8 vCPUs (AMD EPYC, Intel Xeon).", "vibrations by B3LYP-D4 in C-PCM water, in PySCF, 3 runs (30 to 33 atoms): 1,099 to 1,927 s each on 32 vCPUs (AMD EPYC).", "relaxation with outer waters by B3LYP-D4 in C-PCM water, in PySCF, 2 runs (66 to 69 atoms): 1,531 to 3,026 s each on 32 vCPUs (AMD EPYC).", "def2-TZVPD single points in PySCF, in three functionals in SMD water, 2 runs (66 to 69 atoms): 1,736 to 2,170 s each on 60 vCPUs (Intel Xeon)."]}